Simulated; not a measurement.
{"formula": "MgCd2ZnTe4", "space_group": "I-4", "property": "point defect", "of": {"defect": "Zn on Mg's site"}, "method": {"name": "HSE06 supercell at one k-point, with the atoms held where r²SCAN+rVV10 left them after a search in PBEsol, and corrected for its size", "program": "VASP 6.6.1, with our DFT code for the band gap and the permittivities, and pydefect 0.10.1 for the correction", "known_error": "This sort of defect wasn't checked systematically, but donors' levels deeper than 0.1 eV were 0.3 eV from measured ones on average, and anion vacancies' 0.5 eV."}, "notes": ["Charges from +2 to −2 were calculated, in a supercell of 48 atoms whose images lie 11.9 Å apart. There, at one mean-value k-point, away from Γ, VASP relaxed 13 defect structures with PBEsol, and then, with r²SCAN+rVV10, the best at each charge that the defect held. A relaxation stops, often at its first step in the second functional, once it is predicted to gain under 4 meV more in the first or 8 meV in the second, and that gain is counted. One that runs out of steps may have up to 50 meV left. The size correction (after Kumagai and Oba) uses a static permittivity of 9.5 to 9.6 by axis.", "An electron that might trap itself beside it wasn't sought. Only the nearest neighbours are listed, so longer bonds may be left out.", "The remaining notes are on the crystal's structure and ground state.", "The gap in r²SCAN+rVV10 is typically 20 to 30% too narrow, by our tests.", "With spin–orbit coupling a gap in r²SCAN+rVV10 is usually too narrow, so it needn't be nearer the real one than the gap without."], "values": {"host_band_gap_eV": 2.14, "stable_charges": [0], "transition_levels": []}, "structure": {"cell": {"a": 6.387, "c": 12.766}, "sites": [["Mg", "2a", 0, 0, 0], ["Cd", "2b", 0, 0, 0.5], ["Cd", "2c", 0, 0.5, 0.25], ["Zn", "2d", 0, 0.5, 0.75], ["Te", "8g", 0.2345, 0.2593, 0.8711]], "relaxed_in": "r²SCAN+rVV10", "starting_structure": "a calculated one from the Open Quantum Materials Database"}, "ground_state": {"method": "r²SCAN+rVV10", "program": "our DFT code", "energy_above_hull_meV_per_atom": 8, "magnetic_order": "none"}, "notes_on_the_results": {"notes": ["VASP then ran HSE06 on one of the defect's structures and on the perfect cell, with the atoms held. Those are the states that were stable in r²SCAN or might become so, and the hybrid hasn't tested any other charge. The valence-band top is the perfect cell's highest level, moved by r²SCAN's step from its k-point to the true top, and the gap of 2.1 eV is HSE06's by our DFT code. These values leave out spin–orbit coupling, which narrows the ground state's gap by 0.26 eV.", "The defect is neutral at every Fermi level, with no level found in the gap. No positive state was found to be stable in the gap. No negative state was found to be stable in the gap.", "Counting from the valence-band top, the study from r²SCAN+rVV10's energies, in the same gap, has no level in the gap.", "At a charge of 0, it has 4 Te at 2.65 Å, where Mg had 4 Te at 2.77 Å."]}, "run_times": {"this_property": ["Our DFT code, r²SCAN single point, 2 runs (8 atoms): 14 s (128 k-points) and 20 s (32 k-points) on 4 vCPUs.", "Our DFT code, r²SCAN single point with band energies (8 atoms, 32 k-points, bands at 49 k-points): 5 s on 16 vCPUs (AMD EPYC).", "Our DFT code, r²SCAN single point with band energies, 2 runs (8 atoms): 6 s (75 k-points, bands at 4 k-points) and 12 s (32 k-points, bands at 13 k-points) on 4 vCPUs.", "Our DFT code, HSE06 single point with band energies (8 atoms, 32 k-points, bands at 1 k-point): 43 s on 16 vCPUs (Intel Xeon).", "Our DFT code, r²SCAN DFPT Γ-point phonons, permittivity and Born charges with their ground state (8 atoms, 75 k-points, 7×7×7 k-mesh for the density and further k-points of its own for the field's response): 3.4 min on 4 vCPUs (Intel Xeon 6975P-C).", "pydefect, finite-size charge corrections, 12 runs: 1 to 2 s each on 4 vCPUs (Intel Xeon), summing to 23 s.", "Its runs, timed or not, include those on the perfect crystal, and the semilocal search for the defect's structures."]}}